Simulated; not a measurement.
{"formula": "RhB", "space_group": "Pnma", "property": "relaxed structure and formation energy", "method": {"name": "r²SCAN", "program": "dft", "known_error": "On alloys and other crystals with few anions or none in our tests, it missed measured formation enthalpies by 0.05 eV per atom and volumes by 1.5% on average. Its competing phases and elements may have used any of our builds. Put on one zero, their energies agreed within 0.13 meV per atom in nine of ten, but about one magnetic run in fifty ended in another state."}, "notes": ["The hull is built from a list of measured and predicted phases of these elements, in the same method. Most of those were relaxed by a learned potential and then loosely by DFT, which in a few left the potential's cell as it was.", "In our tests the cohesive energies of 22 transition metals missed by 0.4 eV per atom on average, and a compound carries its elements' errors in proportion.", "The states at the Fermi level are averaged over about 0.1 eV.", "The formation energy is relative to fcc Rh and α-rhombohedral B."], "caution": "Some of these results are doubtful; see the notes after them.", "structure": {"cell": {"a": 5.623, "b": 3.329, "c": 4.131}, "sites": [["Rh", "4c", 0.1752, 0.25, 0.1258], ["B", "4c", 0.0259, 0.25, 0.6199]], "relaxed_in": "r²SCAN", "before_relaxation": {"source": "a calculated one from the Alexandria database", "space_group": "Pnma", "cell": {"a": 5.681, "b": 3.349, "c": 4.163}, "sites": [["Rh", "4c", 0.173, 0.25, 0.1293], ["B", "4c", 0.0239, 0.25, 0.6199]]}}, "values": {"formation_energy_eV_per_atom": -0.364, "energy_above_hull_meV_per_atom": 71, "cohesive_energy_eV_per_atom": 6.18, "band_gap_eV": 0.0, "states_at_fermi_level_per_eV_per_atom": 0.1, "unenhanced_sommerfeld_coefficient_mJ_per_K2_per_mol_of_atoms": 0.23, "density_g_per_cm3": 9.77, "volume_Å3_per_atom": 9.67, "magnetic_order": "none", "dimensions_of_bonding": 3, "is_polar": false, "nearest_neighbours_Å": {"B–B": 1.96, "Rh–B": 2.21}, "neighbours": {"Rh": "7 B at 2.21 to 2.37 Å and 8 Rh (6 at 2.78 and 2 at 2.99 Å)", "B": "2 B at 1.96 Å (116° apart) and 7 Rh at 2.21 to 2.37 Å"}, "lowest_mixture_of_other_formulas": [{"formula": "Rh5B4", "space_group": "P6_3/mmc", "share_of_atoms": 0.9, "formation_energy_eV_per_atom": -0.413, "structure_is_from": "the Materials Project"}, {"formula": "B", "share_of_atoms": 0.1}], "energy_above_that_mixture_meV_per_atom": 8}, "notes_on_the_results": {"notes": ["DFT reaches this structure both by itself and after a learned potential has taken the relaxation's first steps. No distortion of lower symmetry was looked for, except any that an order of spins or orbitals brings, so the crystal may be unstable against one.", "The crystal lies 71 meV per atom above another structure of this formula, one from the Materials Project in space group P6_3/mmc. That structure has a formation energy of −0.435 eV per atom and 10.1 Å³ per atom, and is listed with 4 atoms in its primitive cell. On its own mesh of k-points, that structure's gap is zero in r²SCAN.", "No lower state came from starting with parallel spins.", "It has no gap, as the valence and conduction bands overlap, by at least 0.23 eV."]}, "run_times": {"relaxation_and_ground_state": ["The learned potential PET-MAD, first guess at the structure, which DFT may not use (8 atoms): 12 s on 4 vCPUs (Intel Xeon).", "r²SCAN single point, 6 runs (8 atoms): from 4 s (120 k-points, spin-polarised) to 10 s (1,176 k-points) on 4 vCPUs (AMD EPYC), summing to 44 s.", "r²SCAN relaxation (8 atoms, 480 k-points, 10 steps): 13 s on 16 vCPUs (Intel Xeon).", "r²SCAN relaxation (8 atoms, 180 k-points, 5 steps): 6 s on 4 vCPUs (AMD EPYC).", "r²SCAN single point with band energies, 2 runs (8 atoms, 560 k-points): 8 s (bands at 470 k-points) and 10 s (bands at 1,480 k-points) on 16 vCPUs (Intel Xeon).", "r²SCAN single point with band energies (8 atoms, 560 k-points, bands at 21 k-points): 6 s on 4 vCPUs (AMD EPYC).", "Together these used 13 vCPU-minutes."]}}